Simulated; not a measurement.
{"step": "Rh(CH2CHCH2)3* → Rh(CH2CHCH2)2(CH2CHCH)* + H*", "face": "Rh(211)", "about": "Part of a network of reactions for the thermal atomic layer deposition of Rh on itself. The slab was cut from the crystal at rev-vdW-DF2's lattice (a = 3.811 Å), and is 8.4 Å thick, with its lowest 50% of atoms held. It has (111) terraces three atoms wide, between (100) steps. In rev-vdW-DF2's tests of this slab with Cl, CO and an adatom, a finer k-mesh than the energies' moved an energy of adsorption by up to 0.02 eV (1.3%), a wider cell (where the site was the same) by 0.006 eV (0.4%), and more held layers by 0.03 eV (1.7%), where the percentages are of those energies' mean size. The clean slab has no moment in rev-vdW-DF2, but r²SCAN+rVV10 has a magnetic state that is 2 meV an atom lower, which isn't used.", "method": "Plane-wave PAW DFT in our DFT code. rev-vdW-DF2 made the structures and vibrations, from starts that learned potentials proposed, and r²SCAN+rVV10, optB88-vdW and RPBE are single points on those structures. optB88-vdW is close kin to rev-vdW-DF2, so their agreement shows little, and RPBE has no dispersion, so it binds large fragments too weakly. A star marks what is adsorbed. Each fragment is alone in its cell on a clean face, where a film that grows is crowded and rough. Energies are electronic, with no zero-point energy unless they say so. The slab is Rh120, with its lowest 60 atoms held, in a cell of 1.78 nm² by 25 Å, with a dipole correction. Its k-mesh is 2×2 shifted for structures and 2×2 shifted for energies, which are extrapolated from a Gaussian smearing of 0.2 eV. Each energy had a search for lower electronic states. rev-vdW-DF2's also tested for a magnet, and the other methods have spin only where it found one. Wavenumbers are with the slab held still, so by the reduced mass the stretch of a bond to one of its atoms is too low, by up to about half where that atom is much the lighter. Reactants and products are each at their lowest found, and apart, from runs that aren't among those timed here. For a metal complex that any cycle doses, a whole silane, H2, O2, O3 and N2O, that is only among the forms in which it lands from the gas. Free molecules and solids were relaxed in rev-vdW-DF2 too, in cells and meshes of their own, and each method has one cutoff for them and the slab. Atoms count as bonded within 1.22 times the sum of their covalent radii plus 0.1 Å, and hollows of different stacking aren't told apart.", "search": "The learned potential PET-MAD began 18 scans and 40 guesses with the bonds half made, and refined the lowest, which it also tried at 24 other places. Another learned potential climbed from 32 copies of the lowest tops. DFT tried 5 of the lowest paths, and a lower one may exist. Moves between sites and conformers are taken to be faster than the step. One calculator jumped between all these structures, which is the likely cause of any warning on its trajectory's energy.", "known_errors": ["Against 15 barriers of small molecules on Ru, Rh, Ir and NiAl, derived from measurements (three are those of functionals that match molecular beams, one of them RPBE), the mean absolute error was 0.41 eV (46% of the mean size) in rev-vdW-DF2, 0.50 (55%) in r²SCAN+rVV10, 0.35 (39%) in optB88-vdW and 0.16 (18%) in RPBE. On average rev-vdW-DF2 put the 7 from the gas 0.56 eV (77%) too low, the 5 splittings on the surface 0.29 eV (31%) too low and the 3 recombinations 0.28 eV (22%) too high. In rev-vdW-DF2, 29 differences between them of over 0.2 eV (0.87 on average) were 58% off, and 86% had the right sign. So rev-vdW-DF2 missed our pass mark (0.2 eV and 25%, with differences under 50% off and 85% right in sign). RPBE met it. Trends between faces are barely tested. No measured case had a halogen, a precursor or a large ligand, or was on Mo or a silicide.", "In all 26 whole reactions that were checked against tabulated enthalpies (of metal halides, carbonyls and RuO₄), all four methods put the way from the gaseous precursor to the film too far uphill, by a mean 1.6 to 1.9 eV a molecule (47% to 57% of the mean size). Their spread doesn't show this error, and how it's shared among the steps is unknown.", "A random 162 steps were searched again on PET-MAD alone, about three times as hard and from another seed. In rev-vdW-DF2 its top was over 0.1 eV lower (about 14% of a typical barrier) in 24, and that much higher in 11. Only 10 of the lower ones were converged saddles that lead to the products, and those were at most 0.5 eV lower.", "As a test of the program alone, VASP made r²SCAN+rVV10 single points on the same structures for 1099 steps of smaller fragments without spin. Its barriers differed from our DFT code's by a mean 0.004 eV (0.6% of their mean size), and by at most 0.03."], "outcome": "The top is a saddle that was converged on DFT's forces, with a negative curvature along its mode. DFT relaxations from its two sides gave the structures before and after it. Those could stop at 0.05 eV/Å, so either may be a shelf and no true minimum.", "top_above_the_reactants_eV": {"rev-vdW-DF2": 0.48, "r²SCAN+rVV10": 0.53, "optB88-vdW": 0.54, "RPBE": 0.63, "range": "0.15 eV, 28% of their mean size (0.06 eV without RPBE)"}, "top_above_the_free_molecule_eV": {"rev-vdW-DF2": -3.81, "r²SCAN+rVV10": -4.45, "optB88-vdW": -3.62, "RPBE": -1.06, "range": "3.39 eV, 105% of their mean size (0.83 eV without RPBE)", "signs": "agree"}, "reaction_energy_eV": {"rev-vdW-DF2": -0.57, "r²SCAN+rVV10": -0.64, "optB88-vdW": -0.45, "RPBE": -0.36, "range": "0.28 eV, 55% of their mean size (0.19 eV without RPBE)", "signs": "agree"}, "rates": {"about": "By transition-state theory, at kT/h over the highest in free energy of the top and the two sides, with no tunnelling, diffusion or count of equivalent paths. Where two fragments meet, a constant is per site, and is to be multiplied by both coverages. The adsorbate's atoms vibrate harmonically on a rigid slab, with imaginary modes and those under 50 cm⁻¹ raised to that, which understates the entropy of what is loosely bound.", "°C": [200, 300, 400], "forward": {"rev-vdW-DF2_zero_point_change_to_the_top_eV": -0.13, "rev-vdW-DF2_prefactor_over_the_top_at_300_°C_per_s": "3.3e+12", "log10_rate_constant_per_s": {"rev-vdW-DF2": [8.8, 9.5, 10.0], "r²SCAN+rVV10": [8.2, 9.0, 9.6], "optB88-vdW": [8.2, 9.0, 9.6], "RPBE": [7.2, 8.1, 8.9], "range": [1.6, 1.4, 1.1], "range_without_RPBE": [0.6, 0.5, 0.4]}}, "backward": {"rev-vdW-DF2_zero_point_change_to_the_top_eV": 0.01, "rev-vdW-DF2_prefactor_over_the_top_at_300_°C_per_s": "8.6e+12", "log10_rate_constant_per_s": {"rev-vdW-DF2": [1.6, 3.6, 5.0], "r²SCAN+rVV10": [0.2, 2.5, 4.1], "optB88-vdW": [2.2, 4.1, 5.5], "RPBE": [2.2, 4.1, 5.4], "range": [2.0, 1.6, 1.4], "range_without_RPBE": [2.0, 1.6, 1.4]}}, "from_the_gas": {"about": "Of an ideal gas that is trapped at every collision, and then either leaves or takes this step, on 15 sites a nm².", "collisions_per_site_and_s_at_10_Pa": [5400.0, 4900.0, 4500.0], "log10_chance_per_collision": {"rev-vdW-DF2": [0.0, 0.0, 0.0], "r²SCAN+rVV10": [0.0, 0.0, 0.0], "optB88-vdW": [0.0, 0.0, 0.0], "RPBE": [0.0, 0.0, 0.0], "range": [0.0, 0.0, 0.0], "range_without_RPBE": [0.0, 0.0, 0.0]}}}, "in_rev-vdW-DF2": {"apart": {"Rh(CH2CHCH2)3*": "Rh to 5 Rh; C to 1 Rh (×3); C to 2 Rh (×3); H to 1 Rh (×2)", "Rh(CH2CHCH2)2(CH2CHCH)*": "Rh to 5 Rh; C to 2 Rh (×3); H to 1 Rh (×2); C to 1 Rh (×3)", "H*": "H to 2 Rh"}, "along_the_path": {"before": {"eV_against_the_top_on_the_structures_mesh": -0.38, "parting_C23–H24_Å": 1.15, "bonded": "Rh to 5 Rh; C to 1 Rh (×4); C to 2 Rh (×2); H to 1 Rh"}, "top": {"eV_against_the_top_on_the_structures_mesh": 0.0, "parting_C23–H24_Å": 1.65, "bonded": "Rh to 5 Rh; C to 1 Rh (×4); C to 2 Rh (×2); H to 1 Rh"}, "after": {"eV_against_the_top_on_the_structures_mesh": -0.53, "parting_C23–H24_Å": 2.81, "bonded": "Rh to 5 Rh; C to 1 Rh (×3); C to 2 Rh (×2); H to 2 Rh"}}, "at_the_top": {"bonds_to_the_slab_Å": {"Rh1–Rh(s)": [2.65, 2.72, 2.74, 2.79, 2.82], "C5–Rh(s)": [2.26], "C7–Rh(s)": [2.17, 2.19], "C10–Rh(s)": [2.07], "C13–Rh(s)": [2.21], "C21–Rh(s)": [2.48], "C23–Rh(s)": [2.05, 2.07], "H24–Rh(s)": [1.62]}, "own_bonds_Å": {"Rh1–C2": 2.14, "C2–C5": 1.46, "C5–C7": 1.46, "C10–C13": 1.46, "Rh1–C15": 2.11, "C13–C15": 1.48, "Rh1–C18": 2.2, "Rh1–C21": 2.46, "C18–C21": 1.42, "C21–C23": 1.45}, "bader_charge_e": -0.34, "bader_charges_e": {"Rh1": 0.3, "C2": -0.08, "C5": -0.07, "C7": -0.24, "C10": -0.12, "C13": -0.09, "C15": -0.08, "C18": -0.07, "C21": -0.06, "C23": -0.21}, "work_function_eV": {"clean": 5.14, "with_it": 4.45}, "d_band_centre_of_the_bonded_atoms_when_clean_eV": -1.69, "largest_move_of_a_slab_atom_Å": 0.28, "wavenumbers_cm-1": "794i 61 89 99 119 133 152 156 193 199 204 218 265 270 314 320 327 359 372 382 404 407 454 485 517 565 608 624 692 696 759 804 809 863 880 897 912 920 920 940 960 969 1010 1027 1051 1091 1120 1138 1153 1166 1178 1204 1301 1302 1351 1358 1387 1392 1405 1451 1857 2676 2760 2897 2930 2934 2945 2964 2990 2994 3011 3016 3024 3040 3101", "structure_Å": "Rh1 0.00 0.00 1.06; C2 1.60 0.75 2.26; H3 1.64 1.85 2.18; H4 1.36 0.43 3.29; C5 2.78 0.06 1.75; H6 2.80 -1.00 2.00; C7 4.11 0.66 1.67; H8 4.24 1.70 2.08; H9 4.95 0.03 2.08; C10 -0.70 -4.13 1.95; H11 -1.42 -4.74 2.52; H12 0.34 -4.48 2.03; C13 -0.91 -2.69 1.99; H14 -1.81 -2.38 2.55; C15 0.27 -1.81 2.11; H16 0.46 -1.53 3.16; H17 1.16 -2.29 1.67; C18 -1.14 0.50 2.87; H19 -1.99 -0.17 3.02; H20 -0.44 0.52 3.70; C21 -1.40 1.70 2.15; H22 -0.61 2.46 2.10; C23 -2.69 2.05 1.63; H24 -2.82 3.70 1.70; H25 -3.58 1.74 2.20; Rh(s) -0.09 1.18 -1.38; Rh(s) 0.43 -1.46 -1.31; Rh(s) 2.28 0.24 -0.45; Rh(s) -1.78 -1.94 0.11; Rh(s) -2.32 0.77 0.04; Rh(s) 4.19 2.07 0.03; Rh(s) 4.80 -0.59 0.00; Rh(s) -1.30 -4.56 0.01; Rh(s) -2.88 3.41 0.10"}}, "notes": ["Whatever has over nine atoms other than H is in a wider cell than the rest. Each energy is taken against its own cell's clean slab."], "doubts": ["Some of these results are doubtful; see the notes after them."], "notes_on_the_results": {"doubts": ["On PET-MAD the molecule broke as it landed in 13 of 112 tries, so it probably also has a faster way to split than this one."]}, "run_times": ["a search for a fragment's poses with the learned potential PET-MAD (145 atoms): 4,305 s on 16 vCPUs (Intel Xeon).", "a search for a step's saddles with the learned potential PET-MAD (145 atoms): 3,057 s on 16 vCPUs (AMD EPYC).", "rev-vdW-DF2 search for a saddle and its ends in our DFT code, with the learned potential PET-MAD choosing the steps, 2 runs (145 atoms): 1,824 to 4,444 s each on 16 vCPUs (AMD EPYC, Intel Xeon).", "rev-vdW-DF2 relaxation of a slab in our DFT code (120 atoms): 124 s on 16 vCPUs (AMD EPYC).", "rev-vdW-DF2 single point on a slab in our DFT code, with a search for lower electronic states, 3 runs (120 to 145 atoms): 351 to 678 s each on 16 vCPUs (AMD EPYC, Intel Xeon).", "r²SCAN+rVV10 single point on a slab in our DFT code, with a search for lower electronic states, 2 runs (120 to 145 atoms): 295 to 388 s each on 16 vCPUs (AMD EPYC, Intel Xeon).", "optB88-vdW single point on a slab in our DFT code, with a search for lower electronic states, 2 runs (120 to 145 atoms): 85 to 205 s each on 16 vCPUs (AMD EPYC, Intel Xeon).", "RPBE single point on a slab in our DFT code, with a search for lower electronic states, 2 runs (120 to 145 atoms): 85 to 174 s each on 16 vCPUs (AMD EPYC, Intel Xeon).", "searches for saddles and their ends with a learned potential, and not DFT (145 atoms): 32 s on one shared H100.", "rev-vdW-DF2 force constants of an adsorbate by finite differences in our DFT code, 5 runs (145 atoms): 1,892 to 5,421 s each on 16 vCPUs (AMD EPYC, Intel Xeon)."]}